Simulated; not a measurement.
{"formula": "Cu3(TeO3)2Cl2", "space_group": "C2/m", "property": "magnetic ground state among collinear orders", "method": {"name": "r²SCAN+rVV10", "program": "dft", "known_error": "On insulators without a U in our tests, it told rightly whether a magnet has a net moment or is an antiferromagnet in 124 of 135, missed measured ordered moments by 0.4 μB on average, and gave an order to 9 of 22 that really have none. Its competing phases and elements may have used any of our builds. Put on one zero, their energies agreed within 0.13 meV per atom in nine of ten, but about one magnetic run in fifty ended in another state."}, "notes": ["The moments are spins alone, and a site's is that within a sphere whose radius is about 0.4 of its atom's shortest bond.", "A label such as Cu1 counts that element's sites, in the structure's order.", "The values with spin–orbit coupling rest on a further run, with no atom moved and the spins started along c. All the others leave it out.", "r²SCAN binds monovalent Cu in oxides too weakly against divalent Cu and the metal, by about 0.1 eV for each Cu atom in our test against measurement. So it makes Cu₂O unstable against CuO and Cu, though the real one is stable. r²SCAN binds monovalent Cu in halides too weakly against divalent Cu and the metal, by 0.3 to 0.5 eV for each Cu atom in our tests against measurement. So it makes the real CuCl, CuBr and CuI unstable, and halides with less Cu too stable.", "Without a U, the gap in r²SCAN+rVV10 of a compound with moments on an open d shell can be several times too narrow."], "caution": "Some of these results are doubtful; see the notes after them.", "structure": {"cell": {"a": 9.273, "b": 6.227, "c": 7.797, "beta": 107.84}, "sites": [["Cu", "2a", 0, 0, 0], ["Cu", "4i", 0.4138, 0, 0.1458], ["Te", "4i", 0.1634, 0, 0.7251], ["Cl", "4i", 0.2936, 0, 0.3614], ["O", "4i", 0.3621, 0, 0.8685], ["O", "8j", 0.0818, 0.1958, 0.8608]], "relaxed_in": "r²SCAN+rVV10", "starting_structure": "a calculated one, made by putting other elements into a structure from the Materials Project or the Crystallography Open Database and relaxing it with the learned potential PET-OMat"}, "values": {"magnetic_order": "antiferromagnetic", "kind_of_order_is_decided_in_this_method": true, "net_moment_μB_per_formula_unit": 0.0, "site_moments_μB": {"Cu1": [0.59, -0.59], "Cu2": [0.63, -0.63], "Cl": [0.05, -0.05], "O1": [0.05, -0.05]}, "with_spin_orbit": {"sizes_of_spin_moments_μB": {"Cu": 0.62}}, "without_it_on_the_same_k_points": {"sizes_of_spin_moments_μB": {"Cu": 0.62}}, "list_of_orders": [{"order": "the ground state's order (spins opposed in none of the Cu2–Cu2 pairs at 3.13 Å, all of the Cu1–Cu2 pairs at 3.48 Å, none at 3.69 Å and none of the Cu2–Cu2 pairs at 5.25 Å)", "energy_meV_per_magnetic_atom": -73}, {"order": "spins opposed in none of the Cu2–Cu2 pairs at 3.13 Å, all of the Cu1–Cu2 pairs at 3.48 Å, all at 3.69 Å and all of the Cu2–Cu2 pairs at 5.25 Å", "energy_meV_per_magnetic_atom": -72}, {"order": "spins opposed in none of the Cu2–Cu2 pairs at 3.13 Å, all of the Cu1–Cu2 pairs at 3.48 Å, none at 3.69 Å and all of the Cu2–Cu2 pairs at 5.25 Å", "energy_meV_per_magnetic_atom": -71}, {"order": "spins opposed in all of the Cu2–Cu2 pairs at 3.13 Å, half of the Cu1–Cu2 pairs at 3.48 Å, all at 3.69 Å and all of the Cu2–Cu2 pairs at 5.25 Å", "energy_meV_per_magnetic_atom": -50}, {"order": "parallel spins", "energy_meV_per_magnetic_atom": 0}]}, "ground_state": {"method": "r²SCAN+rVV10", "program": "dft", "energy_above_hull_meV_per_atom": 21}, "notes_on_the_results": {"notes": ["By their coarse meshes of k-points, the list's energies can be several meV off.", "Spins are parallel out to 3.15 Å, and opposed in all of the Cu1–Cu2 pairs at 3.49 Å and in none at 3.65 Å. The spins form alternating (010) layers, 3.1 Å apart.", "This is the lowest state found from 20 collinear starts. The list's distances and energies, per Cu, are from rougher runs with fewer k-points, on the structure relaxed from parallel spins. With the two compared states relaxed and with the full k-points, this state lies 77 meV per Cu below parallel spins. The list leaves out further states, from −70 up."]}}